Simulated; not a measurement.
{"formula": "YTaO4", "space_group": "P2/c", "property": "relaxed structure and ground state", "method": {"name": "PBEsol", "program": "VASP 6.6.1", "in_general": "The crystal is relaxed with density functional theory in VASP, a plane-wave PAW code, using PBEsol, a GGA functional, with spin. DFT starts from a learned potential's guess (PET-MAD or PET-OMat) where that lies near the starting structure, and from the starting structure too where the guess goes far. A few collinear magnetic orders are tried wherever a moment survives, and the relaxation keeps the starting symmetry unless such an order lowers it. All this is at 0 K, for perfectly ordered crystals, without zero-point energy, spin–orbit coupling, a Hubbard U or long-range dispersion forces. VASP gives the energies, forces and stresses, and our own optimiser moves the atoms and the cell, with the stress corrected for the finite cutoff."}, "structure": {"cell": {"a": 5.101, "b": 5.426, "c": 5.286, "beta": 96.71}, "sites": [["Y", "2e", 0, 0.2325, 0.25], ["Ta", "2f", 0.5, 0.6938, 0.25], ["O", "4g", 0.2501, 0.0812, 0.5994], ["O", "4g", 0.2668, 0.4389, 0.9918]], "relaxed_in": "PBEsol", "starting_structure": "a measured one from the Crystallography Open Database", "before_relaxation": {"space_group": "P2/c", "cell": {"a": 5.111, "b": 5.451, "c": 5.298, "beta": 96.45}, "sites": [["Y", "2e", 0, 0.2342, 0.25], ["Ta", "2f", 0.5, 0.6944, 0.25], ["O", "4g", 0.252, 0.084, 0.602], ["O", "4g", 0.268, 0.434, 0.989]]}}, "values": {"volume_Å3_per_atom": 12.11, "density_g_per_cm3": 7.63, "formation_energy_eV_per_atom": -3.348, "band_gap_eV": 4.02, "least_direct_gap_eV": 4.43, "magnetic_order": "none"}, "measured": ["Measured at an unlisted temperature: a = 5.111 Å, b = 5.451 Å, c = 5.298 Å and β = 96.45° (Brixner and Chen, Journal of the Electrochemical Society 130, 2435, 1983; COD 1535553). The relaxed volume is 0.9% smaller. In the measured cell, the relaxed fractional coordinates put every atom within 0.04 Å of its measured place."], "notes_on_the_results": {"notes": ["Relaxed YTaO₄: space group P2/c, 12 atoms in the primitive cell, 12.11 Å³ per atom, 7.63 g/cm³", "Neighbours: Y has 8 O (2 at 2.27, 4 at 2.32 and 2 at 2.50 Å). Ta has 6 O (2 at 1.87, 2 at 1.98 and 2 at 2.19 Å). O1 has 1 Ta at 1.87 Å and 2 Y at 2.27 and 2.32 Å. O2 has 2 Ta at 1.98 and 2.19 Å and 2 Y at 2.32 and 2.50 Å. The shortest Ta–Ta distance is 3.38 Å, Y–Ta 3.47 Å and Y–Y 3.65 Å.", "Formation energy: −3.348 eV per atom, from hcp Y (space group P6_3/mmc), bcc Ta (space group Im-3m) and O₂ molecules.", "Magnetism: no moments survive from a start with parallel spins.", "Band gap (PBEsol): 4.02 eV, indirect, from Γ to a point near k = (0.34, 0.5, 0.36). The least direct gap is 4.43 eV, at a point near k = (0, 0.07, 0). Here k is in the reciprocal axes of the conventional cell."]}, "run_times": {"this_calculation": ["VASP, PBEsol single point, 2 runs (12 atoms): 76 s (36 k-points, spin-polarised, light settings) and 1.7 min (150 k-points) on 16 vCPUs (AMD EPYC).", "The learned potential PET-OMat, finite-difference Hessian to precondition DFT's relaxation (12 atoms): 10 s on 4 vCPUs (AMD EPYC).", "VASP, PBEsol relaxation (12 atoms, 36 k-points, 5 steps): 3.3 min on 16 vCPUs (AMD EPYC).", "VASP, PBEsol single point with band energies (12 atoms, 72 k-points, bands at 277 k-points): 6.2 min on 16 vCPUs (AMD EPYC).", "Together these used 3.3 vCPU-hours."]}}